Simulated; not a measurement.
{"formula": "RbTl2VF6", "space_group": "P2_1/c", "property": "Bader charges", "method": {"name": "r²SCAN+U (U = 1 eV on V), with Bader's analysis of the density", "program": "our DFT code", "known_error": "In our tests on over 100 crystals, our DFT code's and VASP's mean charges of an element differed by 0.01 e in the median, and by about 0.3 e at most, in perchlorates, where our DFT code's match a calculation with all the electrons."}, "notes": ["A Bader charge is not an oxidation state: in a salt it's usually smaller, and in an alloy it also counts how the atoms share the space.", "Our own script averages the atoms' charges, and gives any maximum of the density on a bond between two like atoms of a non-metal or metalloid to those atoms.", "The values leave out spin–orbit coupling.", "The remaining notes are on the crystal's structure and ground state.", "In our tests on five chlorides and bromides, the gap in r²SCAN with a U was up to 1.5 eV too narrow. We have tested no fluoride, whose gap may be several eV too narrow.", "r²SCAN+U can choose the wrong magnetic order, or give one to a crystal that really has none."], "caution": "The crystal's structure or ground state is in some doubt; see the notes after the results.", "values": {"mean_charges_e": {"Rb": 0.9, "Tl": 0.87, "V": 2.11, "F": -0.79}, "mean_basin_volumes_Å3": {"Rb": 25.3, "Tl": 31.0, "V": 7.8, "F": 15.4}}, "structure": {"cell": {"a": 5.965, "b": 6.898, "c": 10.975, "beta": 123.95}, "sites": [["Rb", "2a", 0, 0, 0], ["Tl", "4e", 0.2169, 0.0364, 0.7289], ["V", "2d", 0.5, 0, 0.5], ["F", "4e", 0.2087, 0.1492, 0.4969], ["F", "4e", 0.266, 0.7226, 0.9385], ["F", "4e", 0.344, 0.0663, 0.2971]], "relaxed_in": "r²SCAN+U (U = 1 eV on V)", "starting_structure": "a calculated one from the Alexandria database"}, "ground_state": {"method": "r²SCAN+U", "program": "our DFT code", "energy_above_hull_meV_per_atom": 4, "magnetic_order": "ferromagnetic", "kind_of_order_is_decided_in_this_method": false}, "notes_on_the_results": {"notes": ["The remaining notes are on the crystal's structure and ground state.", "The magnetic order is undecided, since the lowest states are too close to rank with confidence."]}, "run_times": {"this_property": ["Our DFT code, r²SCAN+U single point with Bader charges (20 atoms, 96 k-points, spin-polarised): 80 s on 16 vCPUs (Intel Xeon)."]}}